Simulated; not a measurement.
{"material": "amorphous Sn₃₇Zn₃₄Si₂₉ oxide", "family": "amorphous oxide semiconductors", "design": {"base": "Zn", "second": "Sn", "second_percent": 37, "third": "Si", "third_percent": 29, "fourth": null, "fourth_percent": 0}, "nominal_atomic_percent": {"O": 62.41, "Si": 10.9, "Sn": 13.91, "Zn": 12.78}, "method": "One cell of this glass, which learned potentials quenched from the melt and DFT then relaxed. One cell's values scatter about the glass's. Springs kept the hot anions from pairing. So fast a quench leaves more disorder than a real glass has, and the composition may really crystallise or unmix. VASP then calculated the cells in r²SCAN+rVV10 at one k-point, without spin. A cell counts as relaxed if no force is over 0.15 eV/Å. A learned potential proposes how the ions follow a strain or a field, and directions in which it slides are pinned. That can leave one cell's modulus a fifth too high. The moduli are Voigt's averages, an upper bound. Neighbours are counted within 1.32 times the cation's usual distance to its three nearest anions, and their means are over the cations. The mean bond length averages each kind of bond's median. The formation energy is from the elements' crystals and molecules, whose runs had their own cutoff and k-meshes, with no correction. The electrons' responses are plain r²SCAN's. The spectrum is of independent electrons on a finer mesh, with the empty bands raised by HSE06's shift. Tauc's line is fitted where α is 30,000 to 200,000 per cm, and no gap is given where it ends well below the cells' lowest transitions. The index is at 633 nm, from ε∞ in a finite field, with that spectrum's dispersion.", "check_against_measurements": {"summary": "Against measurements on dense films and bulk glasses of oxides and oxynitrides, this method's mean error, and its root-mean-square error in a change, were: density 1% low and 5% (45 cases); Young's modulus 18% low and 21% (29 cases); index 1% high and 3% (34 cases); dielectric constant κ 3% low and 37% (76 cases); Tauc gap 13% low and 23% (31 cases, and 1 with no value). Over amorphous materials of all sorts, they were 1% high and 2% for 50 bond lengths, and 1% high and 13% for 53 coordination numbers. No formation energy or thermal conductivity was compared.", "properties": {"density": {"bar": "met", "least_change_taken_as_resolved": "12%"}, "Young's modulus": {"bar": "missed, with an error in a change of 21% (23% among films), against a bar of 11% and 64% for predicting no change", "least_change_taken_as_resolved": "26%"}, "refractive index": {"bar": "missed, with an error in a change of 4.1% among films, against a bar of 3.5% and 19% for predicting no change", "least_change_taken_as_resolved": "7%"}, "dielectric constant κ": {"bar": "missed, with an error in a change of 37% (45% among films), against a bar of 15% and 90% for predicting no change", "least_change_taken_as_resolved": "57%"}, "mean bond length": {"bar": "missed, with an error in a change of 2.7% among films, against a bar of 2% and 22% for predicting no change", "least_change_taken_as_resolved": "4%"}, "mean coordination number": {"bar": "missed, with an error in a change of 13% (15% among films), against a bar of 10% and 69% for predicting no change", "least_change_taken_as_resolved": "17%"}}}, "atoms_in_the_cell": {"O": 63, "Si": 11, "Sn": 14, "Zn": 13}, "density_g_per_cm3": 4.585, "youngs_modulus_gpa": 76.069, "mean_coordination": 4.474, "mean_bond_length_angstrom": 1.903, "formation_energy_ev_per_atom": -2.043, "bulk_modulus_gpa": 63.453, "shear_modulus_gpa": 29.253, "failures": [], "structure_from_the_learned_potential": {"cubic_cell_side_angstrom": 11.188, "positions_angstrom": {"O": [[9.721, 2.119, 0.797], [0.633, 5.284, 8.35], [3.277, 6.199, 9.882], [7.467, 2.639, 5.808], [5.86, 6.931, 7.924], [1.98, 8.327, 2.287], [3.256, 0.891, 5.958], [4.522, 8.293, 0.471], [3.234, 4.607, 3.696], [6.806, 4.378, 0.449], [9.365, 7.018, 9.921], [0.908, 3.832, 2.302], [7.638, 8.611, 6.437], [8.093, 8.59, 1.758], [1.492, 9.452, 10.526], [2.968, 3.32, 7.616], [9.256, 9.616, 4.646], [10.501, 6.474, 6.405], [6.672, 7.099, 10.792], [1.009, 11.11, 3.047], [3.361, 5.605, 1.312], [9.807, 9.892, 7.286], [5.558, 4.971, 2.671], [1.557, 10.873, 8.159], [7.392, 5.368, 6.465], [5.699, 9.552, 2.625], [5.13, 0.707, 4.185], [4.864, 5.144, 6.054], [0.457, 2.31, 7.528], [3.524, 10.977, 1.908], [2.7, 2.056, 2.898], [9.338, 5.58, 1.371], [0.898, 7.742, 8.175], [8.69, 6.151, 4.279], [7.574, 0.448, 2.702], [6.315, 1.475, 7.903], [6.724, 9.668, 9.106], [9.999, 3.808, 4.85], [8.437, 4.122, 9.577], [1.454, 1.108, 0.817], [7.787, 0.056, 6.201], [5.569, 2.398, 1.674], [0.715, 8.556, 4.734], [0.722, 6.243, 3.401], [1.625, 3.399, 4.944], [4.121, 8.635, 8.58], [7.626, 3.513, 2.947], [10.947, 3.337, 10.172], [1.067, 6.429, 0.185], [4.219, 0.263, 9.224], [10.704, 8.171, 2.237], [3.415, 9.828, 4.488], [1.951, 6.091, 6.209], [5.131, 10.317, 6.383], [2.111, 4.081, 10.752], [10.537, 0.539, 9.677], [10.866, 0.663, 5.636], [6.099, 10.821, 0.365], [4.236, 7.112, 3.375], [8.961, 1.646, 7.918], [2.196, 1.786, 9.555], [5.649, 4.51, 8.552], [7.316, 1.751, 10.38]], "Si": [[0.727, 6.469, 7.2], [4.11, 5.672, 2.738], [0.746, 7.884, 3.315], [8.68, 9.899, 6.131], [7.609, 1.502, 6.931], [2.144, 0.645, 2.253], [5.941, 5.383, 7.264], [2.06, 3.452, 3.356], [2.486, 5.576, 11.141], [6.356, 3.788, 1.898], [4.259, 11.005, 5.2]], "Sn": [[8.067, 4.23, 4.824], [1.301, 3.506, 8.949], [3.783, 8.969, 2.752], [6.143, 0.313, 9.601], [10.746, 0.437, 7.612], [9.268, 2.274, 9.991], [8.301, 5.68, 10.846], [4.86, 7.296, 9.884], [5.594, 0.474, 2.279], [6.418, 8.854, 0.797], [3.127, 1.175, 7.867], [3.031, 4.482, 5.982], [1.247, 0.181, 10.257], [5.874, 8.94, 7.475]], "Zn": [[0.726, 8.457, 0.72], [8.987, 7.09, 2.564], [11.162, 2.538, 5.636], [8.538, 1.901, 2.136], [0.028, 5.508, 1.689], [0.387, 2.791, 0.75], [11.142, 6.7, 9.683], [8.293, 9.96, 3.095], [2.231, 9.011, 8.612], [10.712, 5.575, 4.69], [6.567, 3.444, 9.735], [8.626, 6.95, 6.187], [0.228, 10.366, 4.607]]}}, "structure_relaxed_by_dft": {"cubic_cell_side_angstrom": 11.151, "positions_angstrom": {"O": [[9.687, 2.103, 0.785], [0.647, 5.289, 8.315], [3.24, 6.208, 9.829], [7.393, 2.641, 5.793], [5.842, 6.907, 7.895], [1.984, 8.292, 2.282], [3.234, 0.898, 5.936], [4.499, 8.275, 0.483], [3.226, 4.583, 3.677], [6.777, 4.369, 0.444], [9.332, 7.033, 9.931], [0.901, 3.813, 2.282], [7.606, 8.581, 6.414], [8.088, 8.559, 1.716], [1.492, 9.411, 10.492], [2.967, 3.313, 7.578], [9.237, 9.563, 4.635], [10.462, 6.443, 6.367], [6.644, 7.061, 10.756], [1.006, 11.04, 3.039], [3.365, 5.609, 1.297], [9.767, 9.859, 7.284], [5.55, 4.961, 2.668], [1.561, 10.843, 8.118], [7.388, 5.343, 6.465], [5.713, 9.508, 2.627], [5.115, 0.723, 4.176], [4.872, 5.106, 6.02], [0.432, 2.32, 7.508], [3.527, 10.931, 1.9], [2.686, 2.033, 2.908], [9.301, 5.537, 1.372], [0.884, 7.748, 8.126], [8.64, 6.129, 4.252], [7.558, 0.44, 2.701], [6.255, 1.459, 7.874], [6.714, 9.63, 9.088], [9.935, 3.772, 4.798], [8.4, 4.112, 9.532], [1.458, 1.089, 0.815], [7.758, 0.059, 6.168], [5.526, 2.388, 1.651], [0.736, 8.505, 4.751], [0.733, 6.206, 3.386], [1.593, 3.406, 4.93], [4.117, 8.624, 8.561], [7.586, 3.484, 2.941], [10.912, 3.347, 10.135], [1.052, 6.412, 0.182], [4.192, 0.249, 9.221], [10.67, 8.157, 2.255], [3.413, 9.787, 4.471], [1.968, 6.088, 6.173], [5.107, 10.301, 6.384], [2.131, 4.066, 10.712], [10.513, 0.541, 9.652], [10.823, 0.652, 5.616], [6.075, 10.788, 0.367], [4.225, 7.089, 3.391], [8.91, 1.635, 7.892], [2.198, 1.792, 9.522], [5.603, 4.501, 8.545], [7.293, 1.74, 10.353]], "Si": [[0.73, 6.468, 7.152], [4.101, 5.658, 2.732], [0.76, 7.849, 3.321], [8.652, 9.864, 6.115], [7.558, 1.499, 6.906], [2.142, 0.626, 2.251], [5.93, 5.358, 7.249], [2.043, 3.434, 3.346], [2.474, 5.569, 11.1], [6.328, 3.769, 1.889], [4.24, 10.975, 5.184]], "Sn": [[8.013, 4.218, 4.804], [1.305, 3.512, 8.914], [3.79, 8.933, 2.731], [6.119, 0.312, 9.577], [10.712, 0.438, 7.592], [9.239, 2.273, 9.949], [8.279, 5.66, 10.807], [4.843, 7.269, 9.851], [5.583, 0.477, 2.276], [6.405, 8.831, 0.779], [3.14, 1.18, 7.843], [3.032, 4.471, 5.947], [1.264, 0.177, 10.214], [5.859, 8.908, 7.452]], "Zn": [[0.721, 8.435, 0.728], [8.966, 7.066, 2.552], [11.099, 2.532, 5.616], [8.525, 1.895, 2.146], [0.027, 5.485, 1.672], [0.388, 2.767, 0.744], [11.103, 6.716, 9.626], [8.264, 9.904, 3.084], [2.233, 8.984, 8.579], [10.682, 5.527, 4.663], [6.523, 3.437, 9.732], [8.597, 6.931, 6.139], [0.224, 10.308, 4.608]]}}, "run_times": ["melt and quench on the learned potential PET-MAD-S 1.6 (with VASP's single points, to correct its pressure), 6 runs (99 to 101 atoms): 2,324 to 4,136 s each on 16 vCPUs (AMD EPYC, Intel Xeon).", "r²SCAN+rVV10 relaxation in VASP, 6 runs (99 to 101 atoms): 733 to 1,719 s each on 16 vCPUs (AMD EPYC, Intel Xeon).", "r²SCAN response to a field in VASP, 4 runs (101 atoms): 1,784 to 3,133 s each on 16 vCPUs (AMD EPYC).", "r²SCAN+rVV10 force constants in VASP, 4 runs (101 atoms): 1,250 to 2,274 s each on 16 vCPUs (AMD EPYC, Intel Xeon).", "r²SCAN+rVV10 elastic constants in VASP, 6 runs (99 to 101 atoms): 2,160 to 12,291 s each on 16 vCPUs (AMD EPYC).", "HSE06 levels in VASP, 4 runs (101 atoms): 186 to 343 s each on 16 vCPUs (AMD EPYC).", "r²SCAN optical spectrum in VASP, 4 runs (101 atoms): 1,072 to 2,614 s each on 16 vCPUs (AMD EPYC, Intel Xeon)."]}